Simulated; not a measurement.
{"formula": "K2PtCl6", "space_group": "I4/m", "property": "refractive index and optical absorption", "method": {"name": "r²SCAN+rVV10 by independent particles, moved to HSE06's gap, without excitons, local fields, phonons or spin–orbit coupling", "program": "dft", "known_error": "In our tests on 54 crystals with direct gaps over 1.2 eV, it missed the refractive index measured below the gap by 3% on average, while Abbe numbers were about a quarter too high, and absorption near the edge was often only half the measured."}, "notes": ["If p, d or f levels of Pt form a band edge, spin–orbit coupling mixes them, which can brighten a weak or forbidden transition, though not one that parity forbids.", "If this gap lies between the filled and the empty d levels of Pt, excitations within that shell can absorb light far below it.", "The onsets share the error of HSE06's gap. We have no test on such crystals, and in our tests on nine compounds of Pd, Pt or Ir without moments, none an oxide, fluoride or chloride, HSE06 missed the measured gap by 0.3 eV on average, either way.", "Coordinates of k are in the reciprocal axes of the conventional cell.", "The remaining notes are on the crystal's structure and ground state.", "In our tests on compounds of Rh, Ir, Pd, Pt or Au with oxygen or a halogen, the gap in r²SCAN+rVV10 was typically 30 to 50% narrower than HSE06's, which may itself be too wide.", "With spin–orbit coupling a gap in r²SCAN+rVV10 is usually too narrow, so it needn't be nearer the real one than the gap without."], "caution": "Some of these results are doubtful; see the notes after them.", "structure": {"cell": {"a": 6.814, "c": 9.717}, "sites": [["K", "4d", 0, 0.5, 0.25], ["Pt", "2a", 0, 0, 0], ["Cl", "4e", 0, 0, 0.2395], ["Cl", "8h", 0.2253, 0.2566, 0]], "relaxed_in": "r²SCAN+rVV10", "starting_structure": "a calculated one from the Open Quantum Materials Database"}, "values": {"refractive_index_at_long_wavelengths": 1.93, "electronic_permittivity": 3.71, "refractive_index_at_589_nm": 2.0, "birefringence_at_long_wavelengths": 0.002, "birefringence_at_589_nm": 0.003, "abbe_number": 17, "onset_of_direct_absorption_at_1_per_μm_eV": 3.51, "onset_above_band_gap_eV": 0.43, "onset_of_direct_absorption_at_10_per_μm_eV": 4.02, "direct_absorption_at_589_nm_per_μm": 0, "efficiency_of_an_ideal_solar_cell_0.5_μm_thick_by_direct_absorption_percent": 1.5}, "measured": ["The measured refractive index is 1.823, in white light, by immersion in oils, on a powder, for the crystal whose published structure has space group Fm-3m (Swanson et al., NBS Circular 539, 1955).", "An index that is measured with visible or near-infrared light lies above its long-wavelength limit, and the more so the nearer the light is to the gap.", "Measured on K2PtCl6 (Fm-3m): refractive index 1.827 (at 577 nm, 298 K).", "Measured on K2PtCl6 (Fm-3m): refractive index 1.827 (at 589 nm)."], "ground_state": {"method": "r²SCAN+rVV10", "program": "dft", "energy_above_hull_meV_per_atom": 0, "magnetic_order": "none"}, "notes_on_the_results": {"notes": ["Every transition is moved up by 1.11 eV, which makes the least direct gap 3.08 eV, as in HSE06. That is also its band gap.", "The transition across r²SCAN+rVV10's least direct gap, at the zone-boundary point k = (0.5, 0.5, 0), is forbidden or nearly so: its Kane energy 2|p|²/m is under 0.01 eV. The first transition at that point whose mean Kane energy is 1 eV or more lies 0.87 eV higher.", "Direct absorption that is under 1 per μm, but can still matter in a thick piece, begins at the least direct gap of 3.08 eV.", "The polarisations' onsets lie close together: their spread, from where one reaches 1 per μm to where all do, is 0.07 eV.", "Up to 10 eV, the mean ε₂, smoothed by 0.1 eV, has peaks of 4.2 at 4.7 eV and 4.7 at 6.4 eV.", "Sunlight (AM1.5G) offers 1.5 mA/cm² above the band gap of 3.08 eV, of which a film 500 nm thick on a mirror, with no reflection at its front, absorbs 0.6. With only the radiative loss of a perfect absorber with that gap, a film's efficiency would be 1.5%.", "Spin–orbit coupling, which is left out, narrows the least direct gap by 0.10 eV, and may move the onsets by as much."]}, "run_times": {"this_property": ["HSE06 single point (9 atoms, 4×4×4 k-mesh): 17 s on 16 vCPUs (Intel Xeon).", "r²SCAN+rVV10 single point with independent-particle optics (9 atoms, 4×4×4 k-mesh, 86 bands, k·p interpolation between the k-points): 30 s on 4 vCPUs (Intel Xeon).", "r²SCAN+rVV10 single point with independent-particle optics (9 atoms, 4×4×4 k-mesh, 1 k-point for the optics, 22 empty bands): 18 s on 4 vCPUs (Intel Xeon).", "Together these used 7.7 vCPU-minutes."]}}